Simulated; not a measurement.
{"formula": "RbLiBi2Se4", "space_group": "Cmcm", "property": "orbital make-up of the electronic states", "method": {"name": "r²SCAN+rVV10, with Löwdin's projections of the states", "program": "our DFT code", "known_error": "In our tests on 61 crystals, our DFT code and VASP agreed within 0.05 eV on a centre and 1 point on a share nine times in ten, but another choice of orbitals often changes a share by 10 to 60% of itself, and typically moves a centre by 0.1 eV, or by 0.3 for an early metal's d and 0.7 for a metal's p."}, "notes": ["Our DFT code projects the states on free atoms' orbitals, made orthogonal by Löwdin's method, and our own script averages over energy, so counts and shares are approximate.", "A shell's centre is the mean energy of the middle 80% of its filled states, over all its element's atoms, and its marks are the means around their 10% and 90% points. Its count includes its share of the bonds, so a formally empty shell has one too.", "Energies are from the valence-band top, and states are counted down to −17 eV. A shell may have gaps between its marks, so its centre is a mean and needn't be a level. Weight in a distant band can pull a mark far out, and the centre too.", "The shares of the highest filled and the lowest empty state are means over any states that are degenerate with them. Those within 0.3 eV can differ, since a flatter band nearby can outweigh that state.", "The rest of the states lies in shells that aren't named, such as most elements' outer s, or in no orbital, as between the atoms. Most metals' empty p shells aren't projected on, so their neighbours' counts and shares take in part of that weight.", "These states are calculated without spin–orbit coupling, which would split Bi 6p, Rb 4p and Se 4p, and could mix or swap the make-up of the band edges.", "The remaining notes are on the crystal's structure and ground state.", "The ground state's two gaps alone don't show whether spin–orbit coupling has inverted the bands.", "Without spin–orbit coupling, the gap in r²SCAN+rVV10 of a compound of Pb, Bi or Po can be far wider than the real one, as it is in PbTe and Bi₂Te₃.", "With spin–orbit coupling a gap in r²SCAN+rVV10 is usually too narrow, unless the bands are inverted, so it needn't be nearer the real one than the gap without."], "values": {"filled_shells": {"Rb 4p": {"electrons_per_atom": 6.0, "centre_eV": -10.41, "lower_mark_eV": -10.6, "upper_mark_eV": -10.3}, "Bi 6s": {"electrons_per_atom": 2.0, "centre_eV": -10.19, "lower_mark_eV": -13.3, "upper_mark_eV": -3.8}, "Bi 6p": {"electrons_per_atom": 2.3, "centre_eV": null, "lower_mark_eV": null, "upper_mark_eV": -1.9}, "Se 4p": {"electrons_per_atom": 4.8, "centre_eV": -1.82, "lower_mark_eV": -4.2, "upper_mark_eV": -0.6}}, "shares_within_0.3_eV_of_the_valence_band_top_percent": {"Se 4p": 83, "Bi 6s": 13, "Bi 6p": 2, "the rest": 2}, "shares_within_0.3_eV_of_the_conduction_band_bottom_percent": {"Bi 6p": 68, "Se 4p": 16, "Bi 6s": 2, "the rest": 15}, "shares_of_the_highest_filled_state_percent": {"Se 4p": 84, "Bi 6s": 14, "the rest": 1}, "shares_of_the_lowest_empty_state_percent": {"Bi 6p": 73, "Se 4p": 10, "Bi 6s": 2, "the rest": 16}}, "structure": {"cell": {"a": 4.245, "b": 14.336, "c": 14.832}, "sites": [["Rb", "4c", 0, 0.1084, 0.25], ["Li", "4c", 0, 0.8396, 0.25], ["Bi", "8f", 0, 0.3658, 0.0625], ["Se", "4a", 0, 0, 0], ["Se", "4c", 0, 0.4283, 0.25], ["Se", "8f", 0, 0.2637, 0.6102]], "relaxed_in": "r²SCAN+rVV10", "starting_structure": "a calculated one from the Alexandria database"}, "ground_state": {"method": "r²SCAN+rVV10", "program": "our DFT code", "energy_above_hull_meV_per_atom": 16, "magnetic_order": "none"}, "notes_on_the_results": {"notes": ["Part of Bi 6p lies far down, among the s bands, which pull its lower mark down to −10.5 eV, and can pull its centre too, which comes out at −3.75 eV, so neither is given as a value.", "The highest energy at which Rb 4p holds most of the states is −10.28 eV, with no empty range between that and the next filled states."]}, "run_times": {"this_property": ["Our DFT code, r²SCAN+rVV10 single point with density of states (16 atoms, 147 k-points, 784-point k-mesh for the density of states): 2.5 min on 16 vCPUs (Intel Xeon)."]}}